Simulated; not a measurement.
{"property": "core-level binding energies and their shifts (XPS)", "surface": "Ir(111), with a quarter layer of O in fcc hollows (2×2)", "species": "CF3COOH (trifluoroacetic acid), after a reaction on the surface. It is split into C2F3O2 (bonded to the surface's Ir) and H (bonded to the surface's O). Within the adsorbate 1 O–H bond opened. Within the slab 2 Ir–O bonds opened and 1 Ir–O bond formed.", "structure_from": "r²SCAN+rVV10 in our DFT code relaxed it, after a search with a learned potential. That search was for the whole adsorbate and met this product on the way, so other products may lie lower, and the barrier to it wasn't calculated. In that functional it lies at -1.54 eV from the clean slab and the free adsorbate.", "series": ["Core levels of the products of the adsorption of the carboxylic acids, RCOOH, on Ir(111), with a quarter layer of O in fcc hollows (2×2), changing the group R", "Core levels of the products of the adsorption of CF3COOH on metals with adsorbed O, changing the metal, with its usual cover of O"], "slab": "The slab was cut from the bulk crystal, with 4 atomic layers. The lowest 2 are held at the bulk's places. Here its cell has 64 Ir, 6 O, 2 C, 3 F and H in all, on 1.02 nm², which makes 0.98 of the added species per nm².", "definition": "A binding energy is the energy that takes one electron out of that atom's core shell, with the other electrons relaxed and the nuclei held, as in the main line of an X-ray photoelectron spectrum (XPS). It counts from the Fermi level. For a shift from a gas, the clean face's work function is added. A shift is this line less the other, so that a positive one is a higher binding energy. Its initial-state part is the change in the depth of the shell's Kohn–Sham level without a hole, and its final-state part is the rest, which is negative where the hole is better screened. Satellites, multiplets and vibrations are left out.", "method": "Plane-wave PAW DFT in VASP 6.6.1, in r²SCAN, RPBE and PBEsol, all on that one structure, with a cutoff of 450 eV, real-space projectors, Gaussian smearing of 0.15 eV, a shifted 3×3 mesh, and the Coulomb kernel cut off across the vacuum. The PAW files are Ir, O, C, F and H. Each energy is the difference of two self-consistent total energies, with and without the hole (ΔSCF). The hole is spherical and has no spin, and the rest of the core is frozen. The runs have no spin. The electron goes to the Fermi level. Our own classical correction, for a charge and its mirror image with the calculated dipole, takes out the repulsion of the hole's periodic images. Charges are Bader's, from critic2, and count the hole's own. They're only a rough guide to a shift, since a hole makes its atom's basin swell, and the border between two atoms of one element moves easily. So a species' gain of Bader electrons overstates what the hole draws from the slab, most of all where its atom is bonded to the surface. A bond here is a distance within about 0.4 Å of the sum of two covalent radii.", "scale": "The calculation gives only differences, so each functional is made to match one measured line of each element, which no shift depends on: O 1s at 539.9 eV in H2O gas (as given by Ozaki et al., 2016); F 1s at 694.31 eV in HF gas (as given by Beach, 1985); C 1s at 290.84 eV in CH4 gas (as given by Wang and Chong, 2025); Ir 4f7/2 at 60.8 eV from the Fermi level in iridium (as given by the X-Ray Data Booklet).", "known_errors": "Our lab check was on faces of metals, clean and with atoms or small molecules. r²SCAN missed 19 measured shifts of the substrate's own top atoms by 0.07 eV on average, or 20% of their mean size (RPBE by 0.06 eV and PBEsol by 0.06 eV), and by 0.1 at most, and had the right sign in 15 of the 15 of 0.2 eV or more. It missed 34 binding energies by 0.20 eV on average, or 0.05% (RPBE by 0.26 eV and PBEsol by 0.27 eV), and by 0.7 at most. In a change of those from one species or surface to another it missed by 0.29 eV, or 23% of the changes' mean size. That met our own marks. It had no case like this one, with such a species on this sort of substrate, so these values' errors may be larger. On the molecules by which we chose the PAW files, r²SCAN's shifts differed on average from those of all-electron PySCF, whose whole core relaxes, by 0.03 eV for O (2%; 8 molecules; 0.05 eV in the final-state part alone), 0.03 eV for F (3%; 8 molecules; 0.01 eV in the final-state part alone) and 0.05 eV for C (1%; 10 molecules; 0.03 eV in the final-state part alone). No all-electron calculation has tested the frozen core of Ir. In tests on Al, Cu or Ru, a line moved by 0.02 eV on average and 0.07 at most with the holes twice as far apart, at the same coverage (6 holes, in PBEsol); by 0.01 eV on average and 0.02 at most with a finer k-mesh (6 holes, in PBEsol); by 0.04 eV on average and 0.14 at most with a cutoff of 600 eV and exact projectors (6 holes, in r²SCAN). At the top of a tall species the holes' distance moved one by 0.11 eV. No thicker slab of a metal was tested. No shift of a surface species from a free molecule was checked against measurements, and such a one also has the error of the face's vacuum level. The lines are for this coverage, and include the field of the species in the other cells. In three PBEsol tests outside metals, a quarter of the coverage moved a line by 0.14 to 0.37 eV, or 14 to 27% of the species' change to the vacuum level. A line also depends on its structure: bonds 0.02 Å shorter moved one molecule's Hf 4f by 0.22 eV.", "substrate": {"about": "Its own lines are of a hole in a supercell of 64 atoms of the bulk crystal, at the slab's calculated lattice. The scales' crystals have lattices of their own, so even a pure metal's line can differ a little from the one that sets its scale.", "binding_energy_eV": {"Ir 4f7/2": {"r²SCAN": 60.81, "RPBE": 60.81, "PBEsol": 60.81}}, "clean_face's_work_function_eV": {"r²SCAN": 5.71, "RPBE": 5.47, "PBEsol": 5.73}, "work_function_with_the_species_in_r²SCAN_eV": 5.76}, "lines": [{"line": "O 1s", "atom": "O1", "which_is": "O in C2F3O2, bonded to C, and to Ir of the surface", "atoms_like_it_with_itself": 2, "bond_lengths_ang": {"C": [1.25], "surface Ir": [2.11]}, "height_over_the_clean_face's_outermost_heavy_atom_ang": 0.9, "binding_energy_eV": {"r²SCAN": 531.8, "RPBE": 531.76, "PBEsol": 531.9}, "shifts": [{"from": "free CF3COOH's O bonded to C", "eV": {"r²SCAN": -1.95, "RPBE": -2.05, "PBEsol": -1.85}, "initial-state_part_in_r²SCAN_eV": 1.46, "final-state_part_in_r²SCAN_eV": -3.41}], "in_r²SCAN": {"bader_charge_without_and_with_the_hole_e": [-1.11, -0.7], "species'_gain_of_bader_electrons_with_the_hole": 0.56, "range_of_the_like_atoms'_initial-state_shifts_from_this_one_eV": [0.0, 0.09], "correction_for_the_hole's_images_already_included_eV": -0.02}}, {"line": "F 1s", "atom": "F2", "which_is": "F in C2F3O2, bonded to C", "atoms_like_it_with_itself": 3, "bond_lengths_ang": {"C": [1.34]}, "height_over_the_clean_face's_outermost_heavy_atom_ang": 3.3, "binding_energy_eV": {"r²SCAN": 687.56, "RPBE": 687.54, "PBEsol": 687.52}, "shifts": [{"from": "free CF3COOH's F bonded to C", "eV": {"r²SCAN": -1.31, "RPBE": -1.35, "PBEsol": -1.28}, "initial-state_part_in_r²SCAN_eV": 0.33, "final-state_part_in_r²SCAN_eV": -1.64}], "in_r²SCAN": {"bader_charge_without_and_with_the_hole_e": [-0.65, 0.06], "species'_gain_of_bader_electrons_with_the_hole": 0.48, "correction_for_the_hole's_images_already_included_eV": -0.34}}, {"line": "C 1s", "atom": "C3", "which_is": "C in C2F3O2, bonded to 2 O and C", "atoms_like_it_with_itself": 1, "bond_lengths_ang": {"O": [1.25, 1.26], "C": [1.54]}, "height_over_the_clean_face's_outermost_heavy_atom_ang": 1.4, "binding_energy_eV": {"r²SCAN": 287.39, "RPBE": 287.18, "PBEsol": 287.31}, "shifts": [{"from": "free CF3COOH's C bonded to 2 O and C", "eV": {"r²SCAN": -3.29, "RPBE": -3.37, "PBEsol": -3.2}, "initial-state_part_in_r²SCAN_eV": 0.6, "final-state_part_in_r²SCAN_eV": -3.89}], "in_r²SCAN": {"bader_charge_without_and_with_the_hole_e": [1.71, 0.49], "species'_gain_of_bader_electrons_with_the_hole": 0.83, "correction_for_the_hole's_images_already_included_eV": -0.01}}, {"line": "C 1s", "atom": "C4", "which_is": "C in C2F3O2, bonded to 3 F and C", "atoms_like_it_with_itself": 1, "bond_lengths_ang": {"F": [1.33, 1.33, 1.34], "C": [1.54]}, "height_over_the_clean_face's_outermost_heavy_atom_ang": 3.0, "binding_energy_eV": {"r²SCAN": 291.82, "RPBE": 291.58, "PBEsol": 291.62}, "shifts": [{"from": "free CF3COOH's C bonded to 3 F and C", "eV": {"r²SCAN": -1.6, "RPBE": -1.67, "PBEsol": -1.57}, "initial-state_part_in_r²SCAN_eV": 0.41, "final-state_part_in_r²SCAN_eV": -2.01}], "in_r²SCAN": {"bader_charge_without_and_with_the_hole_e": [1.93, 0.9], "species'_gain_of_bader_electrons_with_the_hole": 0.58, "correction_for_the_hole's_images_already_included_eV": -0.19}}, {"line": "Ir 4f7/2", "atom": "Ir5", "which_is": "surface Ir bonded to 9 Ir, and to O of the species", "atoms_like_it_with_itself": 2, "bond_lengths_ang": {"Ir": "2.66 to 2.76", "species O": [2.11]}, "height_over_the_clean_face's_outermost_heavy_atom_ang": -1.2, "binding_energy_eV": {"r²SCAN": 60.59, "RPBE": 60.58, "PBEsol": 60.6}, "shifts": [{"from": "the substrate's own line", "eV": {"r²SCAN": -0.22, "RPBE": -0.22, "PBEsol": -0.21}, "initial-state_part_in_r²SCAN_eV": -0.27, "final-state_part_in_r²SCAN_eV": 0.05}], "in_r²SCAN": {"bader_charge_without_and_with_the_hole_e": [0.18, 0.01], "range_of_the_like_atoms'_initial-state_shifts_from_this_one_eV": [0.0, 0.17], "correction_for_the_hole's_images_already_included_eV": 0.0}}, {"line": "O 1s", "atom": "O6", "which_is": "surface O bonded to H and 2 Ir", "atoms_like_it_with_itself": 1, "bond_lengths_ang": {"H": [0.97], "Ir": [2.12, 2.14]}, "hydrogen_bonds": ["donated to O, 1.89 Å from the H"], "height_over_the_clean_face's_outermost_heavy_atom_ang": 0.4, "binding_energy_eV": {"r²SCAN": 530.57, "RPBE": 530.68, "PBEsol": 530.79}, "in_r²SCAN": {"bader_charge_without_and_with_the_hole_e": [-1.05, -0.78], "correction_for_the_hole's_images_already_included_eV": -0.01}}], "agreement_of_the_functionals": {"shifts_whose_sign_they_agree_on": 5, "shifts_whose_sign_they_disagree_on": 0, "their_mean_span": "0.11 eV, or 7% of the shifts' mean size"}, "clean_face's_top_atoms'_binding_energies_in_r²SCAN_eV": ["O bonded to 3 Ir, 0.0 Å deep: 530.22", "Ir bonded to O and 9 Ir, 1.2 Å deep: 60.71", "Ir bonded to 9 Ir, 1.3 Å deep: 60.08", "Ir bonded to 12 Ir, 3.4 Å deep: 60.88"], "structure": {"about": "In Å, with z along the outward normal. The atoms with lines are numbered, and the rest of the species and the slab's nearest atoms follow.", "cell_ang": [[10.844, 0.0, 0.0], [-5.422, 9.391, 0.0], [0.0, 0.0, 22.0]], "atoms": ["O1 0.00 0.00 0.00", "F2 1.63 0.06 2.44", "C3 0.59 0.96 0.54", "C4 0.65 0.90 2.09", "Ir5 -0.06 -0.18 -2.10", "O6 3.45 3.42 -0.43", "O 1.17 1.94 0.00", "F 0.93 2.10 2.60", "F -0.49 0.47 2.59", "H 2.73 2.99 0.07", "Ir 2.64 4.46 -2.09", "Ir 1.23 2.14 -2.13", "Ir 3.97 2.17 -2.09", "Ir 1.27 0.59 -4.30", "Ir -0.08 -1.73 -4.30", "Ir -1.43 0.59 -4.31", "Ir 1.33 -2.52 -2.08", "Ir 2.66 -0.22 -2.17", "Ir -1.50 -2.50 -2.07", "Ir -2.81 -0.24 -2.07", "Ir -1.45 2.21 -2.11", "Ir 0.00 -4.87 -2.13", "O -2.79 1.36 -0.82", "O -0.09 -3.29 -0.84", "Ir -0.10 4.48 -2.09"]}, "run_times": ["the ground state of a slab in VASP, in PBEsol and then RPBE and then r²SCAN (76 atoms): 2,135 s on 16 vCPUs (AMD EPYC).", "a core hole of a slab in VASP, in PBEsol and then RPBE and then r²SCAN, 6 runs (76 atoms): 1,532 to 3,157 s each on 16 vCPUs (AMD EPYC, Intel Xeon)."]}